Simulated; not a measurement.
{"property": "binding energies and charge levels of a defect pair", "host": "α-quartz SiO₂", "formula": "SiO2", "space_group": "P3_221", "defect": "a vacancy of Si next to an interstitial Li", "symbol": "v_Si–Li_i", "method": "The defects' values and the gaps are calculated by DFT, and not measured. The main ones are the hybrid HSE06's, with PBE0's and r²SCAN's beside them where those were obtained. The program is the DFT code, a plane-wave PAW code, at 420 eV, with one mean-value k-point in each supercell. In every functional the cell is held at r²SCAN's lattice, and the host's sites and the distances between them are r²SCAN's. At each charge r²SCAN relaxed many starts in the small cell (sites, bonds made or broken, spins and random moves), and the best of those in the main cell. HSE06 then relaxed the best few at the charges that might be stable, with further starts where a carrier might settle on one atom. PBE0, whose gap is wider, relaxed HSE06's lowest states again. Charged cells have Kumagai and Oba's correction (Phys. Rev. B 89, 195205), by our own code, with the static permittivity. Band edges are the perfect crystal's in the same functional, a hybrid's from a coarse mesh plus r²SCAN's change to a fine one, and they aren't shifted to the measured gap. As a check of the size, r²SCAN's lowest structures were relaxed again in the large cell. There is no spin–orbit coupling, dispersion term or vibrational energy. Each run's spin is collinear and fixed. Open shells with no net spin were tried only on dangling bonds in a covalent crystal, or where some moments had turned over by themselves. Holes on separate anions were mostly tried only with parallel spins, so their net spin is undecided.", "known_error": "Against 60 measured levels of pairs, most of them in Si and none a deep one in an oxide, this method's HSE06 missed by 0.09 eV on average and by at most 0.42, so close levels or spins may be in the wrong order, and 14 of the 60 came out metastable or at or beyond a band's edge. Against 18 measured binding energies HSE06 missed by 0.21 eV on average and by at most 0.74, nearly always binding too strongly. Other functionals' values weren't checked against measurements. Levels in wide-gap oxides and nitrides are probably less sure, since they move with the share of exact exchange. The large cell moved about 95% of r²SCAN's levels and bindings by 0.09 eV or less, though it tends to move a layered host's further. Searching 61 defects again, with three times the random moves, found a lower state in HSE06 for 5 of them, by 0.2 to 0.5 eV, and at 7 of 183 stable charges.", "definitions": "The two parts are nearest neighbours of their kinds of site, and an interstitial lies beside its partner or on an atom beside it. A binding energy is the separate parts' energy less the pair's, so it's positive where they attract. At a fixed charge the parts share it in the cheapest way that their counted states allow, which may leave a hole (h⁺) or an electron (e⁻) to the crystal. At a given Fermi level each has its own stable charge, and electrons come and go at that level. A neutral defect is the lowest of its neutral state and its charged ones with their carriers given to the crystal, at the band's edge or self-trapped. Each charge has the lowest sites, shape and spin that were found for it, so a level may join states on unlike sites. Levels are thermodynamic. Stable charges, structures and unlabelled values are HSE06's. A level at or just beyond an edge is of a localised state, and may lie inside the real gap, above all where HSE06's is too narrow. Another functional's values are for the same charges, from its own valence band, and may lie outside its own gap. They're left out where no such state was obtained in it, or its lowest isn't counted. A state isn't counted if a carrier has over 30% of its weight spread on the far half of the atoms, so shallow, hydrogen-like levels are missing, and such a donor or acceptor shows as charged across the gap. Nor is one in which the host breaks down at an extreme charge, by joining its anions with more holes than the parts bring or by further atoms leaving their sites, though most that have a milder charge's shape do count, as do most pairs with v_O at +2. Such states weren't searched in full. A state's energy is its cell's less the perfect cell's, with its electrons exchanged at the valence band's top and no reservoir for its atoms. Its nearest atoms are in Å from its middle. An atom's moment is the spin in its share of the cell, which can be a neighbour's dangling bond's. A small v is a vacancy.", "notes_with_values_in_HSE06_unless_they_name_another_method": ["Some of these results are doubtful; see the notes after them."], "band_gap_eV": {"HSE06": 7.78, "PBE0": 8.55, "r2SCAN": 6.6}, "binding_energies": {"at_fixed_charge": [{"reaction": "v_Si(0) + Li_i(+1) → v_Si–Li_i(+1)", "binding_eV": {"HSE06": -0.09, "PBE0": -0.08, "r2SCAN": 0.12}}, {"reaction": "v_Si(-1) + Li_i(+1) → v_Si–Li_i(0)", "binding_eV": {"HSE06": 2.38, "PBE0": 2.38, "r2SCAN": 2.53, "r2SCAN_in_the_large_cell": 2.41}}, {"reaction": "v_Si(-2) + Li_i(+1) → v_Si–Li_i(-1)", "binding_eV": {"HSE06": 3.95, "PBE0": 3.95, "r2SCAN": 3.94, "r2SCAN_in_the_large_cell": 4.03}}, {"reaction": "v_Si(-3) + Li_i(+1) → v_Si–Li_i(-2)", "binding_eV": {"HSE06": 5.17, "PBE0": 5.17, "r2SCAN": 5.2, "r2SCAN_in_the_large_cell": 5.36}}, {"reaction": "v_Si(-4) + Li_i(+1) → v_Si–Li_i(-3)", "binding_eV": {"HSE06": 5.79, "PBE0": 5.8, "r2SCAN": 5.87, "r2SCAN_in_the_large_cell": 5.66}}], "by_fermi_level_in_HSE06": [{"fermi_level": "the valence band's top", "reaction": "v_Si(0) + Li_i(+1) → v_Si–Li_i(+1)", "doubt": "Undecided, since in HSE06 it would move by -0.9 eV with the rearranged states that aren't counted.", "binding_eV": {"HSE06": -0.09}}, {"fermi_level": "mid-gap", "reaction": "v_Si(0) + Li_i(+1) + 2 e⁻ → v_Si–Li_i(-1)", "binding_eV": {"HSE06": 3.21}}, {"fermi_level": "the conduction band's bottom", "reaction": "v_Si(-4) + Li_i(-1) → v_Si–Li_i(-3) + 2 e⁻", "binding_eV": {"HSE06": 3.75}}], "between_neutral_defects_in_HSE06": {"binding_eV": {"HSE06": 5.47}, "with_their_carriers_in_the_crystal": []}}, "stable_charges_in_HSE06": [1, 0, -1, -2, -3], "charge_transition_levels": [{"transition": "(+1/0)", "above_valence_band_eV": {"HSE06": 1.87, "PBE0": 2.27, "r2SCAN": 0.88, "r2SCAN_in_the_large_cell": 0.87}, "below_conduction_band_in_HSE06_eV": 5.91}, {"transition": "(0/-1)", "above_valence_band_eV": {"HSE06": 2.61, "PBE0": 3.01, "r2SCAN": 1.94, "r2SCAN_in_the_large_cell": 1.97}, "below_conduction_band_in_HSE06_eV": 5.17}, {"transition": "(-1/-2)", "above_valence_band_eV": {"HSE06": 4.18, "PBE0": 4.57, "r2SCAN": 2.99, "r2SCAN_in_the_large_cell": 2.96}, "below_conduction_band_in_HSE06_eV": 3.6}, {"transition": "(-2/-3)", "above_valence_band_eV": {"HSE06": 4.81, "PBE0": 5.2, "r2SCAN": 4.04, "r2SCAN_in_the_large_cell": 4.06}, "below_conduction_band_in_HSE06_eV": 2.97}], "parts_alone": {"v_Si": {"stable_charges_in_HSE06": [0, -2, -3, -4], "charge_transition_levels": [{"transition": "(0/-2)", "above_valence_band_eV": {"HSE06": 4.26, "PBE0": 4.66, "r2SCAN": 3.32}, "below_conduction_band_in_HSE06_eV": 3.52}, {"transition": "(-2/-3)", "above_valence_band_eV": {"HSE06": 5.4, "PBE0": 5.79, "r2SCAN": 4.24, "r2SCAN_in_the_large_cell": 4.29}, "below_conduction_band_in_HSE06_eV": 2.39}, {"transition": "(-3/-4)", "above_valence_band_eV": {"HSE06": 5.43, "PBE0": 5.83, "r2SCAN": 4.71, "r2SCAN_in_the_large_cell": 4.36}, "below_conduction_band_in_HSE06_eV": 2.35}], "levels_of_metastable_charges_between": [{"transition": "(0/-1)", "above_valence_band_eV": {"HSE06": 4.34, "PBE0": 4.73, "r2SCAN": 3.29}, "below_conduction_band_in_HSE06_eV": 3.44}, {"transition": "(-1/-2)", "above_valence_band_eV": {"HSE06": 4.19, "PBE0": 4.59, "r2SCAN": 3.35, "r2SCAN_in_the_large_cell": 3.59}, "below_conduction_band_in_HSE06_eV": 3.59}]}, "Li_i": {"stable_charges_in_HSE06": [1, -1], "charge_transition_levels": [{"transition": "(+1/-1)", "above_valence_band_eV": {"HSE06": 6.76, "PBE0": 7.16, "r2SCAN": 5.89, "r2SCAN_in_the_large_cell": 5.89}, "below_conduction_band_in_HSE06_eV": 1.02}], "levels_of_metastable_charges_between": [{"transition": "(+1/0)", "above_valence_band_eV": {"HSE06": 7.43, "r2SCAN": 6.48}, "below_conduction_band_in_HSE06_eV": 0.35}, {"transition": "(0/-1)", "above_valence_band_eV": {"HSE06": 6.1, "r2SCAN": 5.29}, "below_conduction_band_in_HSE06_eV": 1.69}]}}, "states": [{"method": "HSE06", "charge": 1, "stable_for_fermi_levels_eV": [0.0, 1.87], "net_spin_μB": 2, "structure": "One O lies between the sites, with 1 O at 1.45 Å, 1 Si at 1.71 Å and 1 Li at 2.08 Å. One O lies between the sites, with 2 Si at 1.63 to 1.65 Å. One Li lies between the sites, with 4 O at 1.86 to 2.19 Å. A 4-fold site of Si is empty, 1.30 Å from the O, 3.07 Å from the O and 1.38 Å from the Li. A 2-fold site of O is empty, 1.18 Å from the O, 1.61 Å from the O and 1.49 Å from the Li. A 2-fold site of O is empty, 3.57 Å from the O, 1.12 Å from the O and 3.61 Å from the Li. Its largest moments, in μB, are 0.90 on O and 0.89 on O.", "energy_eV": {"HSE06": 440.772}, "of_which_Kumagai_Oba_correction_eV": 0.28, "nearest_atoms": ["O -1.21 -0.20 -0.73", "O 1.36 0.25 -0.12", "Li -0.60 -0.44 1.24", "Si 0.31 0.25 -1.36", "Si 2.90 0.08 0.47", "O -2.28 0.77 -0.78", "O -1.49 1.16 1.86", "O 4.05 -0.01 -0.64", "O -1.92 -1.74 1.45", "O 0.84 -0.77 2.85", "O 6.69 0.43 -0.24"], "next_state_found": {"method": "HSE06", "higher_by_eV": {"HSE06": 0.67}, "net_spin_μB": 4, "structure": "One Li lies on a 4-fold site of Si, with 4 O at 1.85 to 1.88 Å. Its largest moments, in μB, are 0.92 on O, 0.92 on O, 0.91 on O and 0.91 on O."}}, {"method": "HSE06", "charge": 0, "stable_for_fermi_levels_eV": [1.87, 2.61], "net_spin_μB": 1, "structure": "One O lies between the sites, with 1 O at 1.44 Å, 1 Si at 1.70 Å and 1 Li at 1.95 Å. One Li lies 0.97 Å from a 4-fold site of Si, with 3 O at 1.70 to 1.95 Å. A 2-fold site of O is empty, 1.24 Å from the O and 1.51 Å from the Li. Those two atoms are 1.95 Å apart. Its largest moments, in μB, are 0.89 on O.", "energy_eV": {"HSE06": 442.642}, "of_which_Kumagai_Oba_correction_eV": 0, "nearest_atoms": ["O -0.37 0.13 -0.88", "Li -0.26 -0.22 1.03", "O -1.44 1.10 -0.84", "Si 1.17 0.60 -1.42", "O -1.45 -1.42 1.11", "O 2.24 0.63 -0.20", "O -0.72 1.47 1.83", "O 4.91 0.26 -0.62", "O -4.76 5.00 -0.25"], "next_state_found": {"method": "HSE06", "higher_by_eV": {"HSE06": 0.02}, "net_spin_μB": 1, "structure": "One Li lies between the sites, with 4 O at 1.74 to 2.20 Å. A 4-fold site of Si is empty, 1.44 Å from the Li. Of the host's other atoms, these have drawn together: O–O from 2.65 to 1.45 Å. Its largest moments, in μB, are 0.56 on O and 0.40 on O."}}, {"method": "HSE06", "charge": -1, "stable_for_fermi_levels_eV": [2.61, 4.18], "net_spin_μB": 0, "structure": "One O lies between the sites, with 1 O at 1.45 Å, 1 Si at 1.70 Å and 1 Li at 1.95 Å. One Li lies 0.53 Å from a 4-fold site of Si, with 4 O at 1.72 to 2.23 Å. A 2-fold site of O is empty, 1.32 Å from the O and 1.76 Å from the Li. Those two atoms are 1.95 Å apart.", "energy_eV": {"HSE06": 445.254}, "of_which_Kumagai_Oba_correction_eV": 0.406, "nearest_atoms": ["O -0.22 0.02 -0.92", "Li -0.58 -0.02 1.00", "O -1.28 0.99 -0.85", "Si 1.34 0.51 -1.35", "O -0.61 1.37 2.00", "O 2.44 0.56 -0.17", "O -1.36 -1.57 1.05", "O 5.09 0.14 -0.55", "O -4.59 4.93 -0.18"], "next_state_found": {"method": "HSE06", "higher_by_eV": {"HSE06": 0.05}, "net_spin_μB": 0, "structure": "One Li lies 0.58 Å from a 4-fold site of Si, with 4 O at 1.73 to 2.10 Å. Of the host's other atoms, these have drawn together: O–O from 2.65 to 1.45 Å."}}, {"method": "HSE06", "charge": -2, "stable_for_fermi_levels_eV": [4.18, 4.81], "net_spin_μB": 1, "structure": "One Li lies 0.40 Å from a 4-fold site of Si, with 4 O at 1.79 to 1.89 Å. Its largest moments, in μB, are 0.62 on O and 0.34 on O.", "energy_eV": {"HSE06": 449.432}, "of_which_Kumagai_Oba_correction_eV": 1.602, "nearest_atoms": ["Li 0.00 0.00 0.00", "O -0.55 -1.53 0.73", "O -0.84 0.85 -1.36", "O 1.85 0.26 -0.05", "O 0.30 1.37 1.28"], "next_state_found": {"method": "HSE06", "higher_by_eV": {"HSE06": 0.06}, "net_spin_μB": 1, "structure": "One Li lies 0.36 Å from a 4-fold site of Si, with 4 O at 1.79 to 1.91 Å. Its largest moments, in μB, are 0.48 on O and 0.47 on O."}}, {"method": "HSE06", "charge": -3, "stable_for_fermi_levels_eV": [4.81, 7.78], "net_spin_μB": 0, "structure": "One Li lies on a 4-fold site of Si, with 4 O at 1.88 to 1.90 Å.", "energy_eV": {"HSE06": 454.243}, "of_which_Kumagai_Oba_correction_eV": 3.451, "nearest_atoms": ["Li 0.00 0.00 0.00", "O -1.08 1.47 0.45", "O -1.11 -1.45 -0.44", "O 1.11 -0.45 1.47", "O 1.13 0.44 -1.47"], "next_state_found": {"method": "HSE06", "higher_by_eV": {"HSE06": 0.06}, "net_spin_μB": 0, "structure": "One Li lies on a 4-fold site of Si, with 4 O at 1.87 to 1.89 Å."}}], "search": {"charges_tried": [-5, -4, -3, -2, -1, 0, 1, 2, 3], "r2SCAN_relaxations_in_the_small_cell": 570, "r2SCAN_relaxations_in_the_main_cell": 53, "HSE06_relaxations": 28}, "host_crystal": {"lattice": "relaxed in r²SCAN", "primitive_cell_Å": ["4.9208 0.0000 0.0000", "-2.4604 4.2615 0.0000", "0.0000 0.0000 5.4165"], "atoms_Å": ["Si 2.3079 0.0000 3.6110", "Si -1.1539 1.9987 1.8055", "Si 1.3064 2.2628 0.0000", "O -1.0889 3.1153 2.9720", "O 0.3069 1.7608 1.1665", "O 0.7820 3.6469 4.7775", "O 3.2424 0.6146 2.4444", "O 1.3715 1.1462 4.2499", "O 2.7673 2.5007 0.6389"], "static_permittivity_in_r2SCAN_xx_yy_zz": [4.4, 4.4, 4.6], "supercells": {"small": {"atoms": 72, "nearest_image_Å": 10.1}, "main": {"atoms": 144, "nearest_image_Å": 13, "matrix": [[-2, 1, 0], [-2, -3, 0], [2, 1, 2]], "k_point": [0.23, -0.23, -0.25]}, "large": {"atoms": 288, "nearest_image_Å": 16.9}}}, "notes_on_the_results": {"notes_with_values_in_HSE06_unless_they_name_another_method": ["v_Si–Li_i(+1) has more of the host's atoms off their sites than at -3, so its further carriers may be held by the rearranged host as much as by the defect.", "v_Si–Li_i(0) has more of the host's atoms off their sites than at -3, so its further carriers may be held by the rearranged host as much as by the defect.", "v_Si–Li_i(-1) has more of the host's atoms off their sites than at -3, so its further carriers may be held by the rearranged host as much as by the defect.", "v_Si–Li_i(-3) is simply that atom on the vacancy's site.", "v_Si–Li_i(-3) has a charge correction of 3.5 eV, so its energy is less sure.", "v_Si–Li_i(+2) has a state in which atoms of the host have joined or left their sites to take the further holes, which isn't counted. It would lie under the less positive charges for a Fermi level below 0.27 eV.", "v_Si–Li_i(+3) has a state in which atoms of the host have joined or left their sites to take the further holes, which isn't counted. It would lie under the less positive charges for a Fermi level below 1.29 eV.", "v_Si(-2) has more of the host's atoms off their sites than at -4, so its further carriers may be held by the rearranged host as much as by the defect.", "v_Si(-3) has a charge correction of 3.2 eV, so its energy is less sure.", "v_Si(-3) fits a point charge poorly, so its correction may be off by 0.3 eV, by a rough estimate.", "v_Si(-4) moves, in r²SCAN, by -0.25 eV in the large cell, so its energy isn't converged with the size.", "v_Si(-4) has a charge correction of 5.5 eV, so its energy is less sure.", "v_Si(-4) fits a point charge poorly, so its correction may be off by 0.4 eV, by a rough estimate.", "v_Si(+1) has a state in which atoms of the host have joined or left their sites to take the further holes, which isn't counted. It would lie under the less positive charges for a Fermi level below 1.34 eV.", "v_Si(+2) has a state in which atoms of the host have joined or left their sites to take the further holes, which isn't counted. It would lie under the less positive charges for a Fermi level below 1.71 eV.", "Li_i(-1) has more of the host's atoms off their sites than at +1, so its further carriers may be held by the rearranged host as much as by the defect."]}, "run_times": ["search of many r²SCAN relaxations, four at a time, in the small cell, 15 runs (71 to 73 atoms): 606 to 2,213 s each on 16 vCPUs (AMD EPYC, Intel Xeon).", "r²SCAN relaxation, in the main cell, 54 runs: 29 to 347 s each on 8 vCPUs (AMD EPYC, Intel Xeon).", "HSE06 band edges, in the primitive cell (9 atoms): 14 s on 32 vCPUs (AMD EPYC).", "r²SCAN band edges, in the primitive cell, 2 runs (9 atoms): 5 to 16 s each on 32 vCPUs (AMD EPYC).", "HSE06 relaxation, in the main cell, 29 runs: 5 to 25 s each on one H100.", "r²SCAN relaxation, in the large cell: 27 s on 32 vCPUs (AMD EPYC).", "r²SCAN relaxation, in the large cell, 5 runs: 6 to 12 s each on one H100.", "PBE0 relaxation, in the main cell, 6 runs: 5 to 8 s each on one H100.", "PBE0 band edges, in the primitive cell (9 atoms): 12 s on 32 vCPUs (AMD EPYC)."]}